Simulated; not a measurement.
{"formula": "MgSc5S6", "space_group": "C2/m", "property": "electric field gradients and quadrupole couplings", "method": {"name": "r²SCAN", "program": "dft", "known_error": "In our tests on 74 crystals, 83 quadrupole couplings of various elements lay typically 10% from the measured ones, and within 25% four times in five, though small ones can be far off."}, "notes": ["The gradients are for atoms at rest. Vzz is the tensor's principal value of largest size. A coupling is the size of eQVzz/h, for the isotope's tabulated quadrupole moment Q (Stone, IAEA, INDC(NDS)-0833, 2021). A site's number counts its element's sites in the structure's order."], "caution": "Some of these results are doubtful; see the notes after them.", "values": {"sites": {"Mg": {"Vzz_1e21_V_per_m2": -0.18, "asymmetry": 0.11, "isotope": "25Mg", "quadrupole_coupling_size_MHz": 0.854, "highest_NQR_line_MHz": 0.256}, "Sc1": {"Vzz_1e21_V_per_m2": -0.36, "asymmetry": 0.56, "Vzz_axis": "at 44° to its shortest bond (to S)", "isotope": "45Sc", "quadrupole_coupling_size_MHz": 1.93, "highest_NQR_line_MHz": 0.401}, "Sc2": {"Vzz_1e21_V_per_m2": 0.2, "asymmetry": 0.02, "Vzz_axis": "at 53° to its shortest bond (to S)", "isotope": "45Sc", "quadrupole_coupling_size_MHz": 1.08, "highest_NQR_line_MHz": 0.231}, "Sc3": {"Vzz_1e21_V_per_m2": -0.34, "asymmetry": 0.32, "Vzz_axis": "at 18° to its shortest bond (to S)", "isotope": "45Sc", "quadrupole_coupling_size_MHz": 1.79, "highest_NQR_line_MHz": 0.38}, "S1": {"Vzz_1e21_V_per_m2": -0.57, "asymmetry": 0.67, "isotope": "33S", "quadrupole_coupling_size_MHz": 0.95, "highest_NQR_line_MHz": 0.51}, "S2": {"Vzz_1e21_V_per_m2": 0.46, "asymmetry": 0.6, "isotope": "33S", "quadrupole_coupling_size_MHz": 0.768, "highest_NQR_line_MHz": 0.406}}}, "structure": {"cell": {"a": 6.37, "b": 11.069, "c": 6.378, "beta": 109.51}, "sites": [["Mg", "2a", 0, 0, 0], ["Sc", "2d", 0, 0.5, 0.5], ["Sc", "4g", 0, 0.3334, 0], ["Sc", "4h", 0, 0.1654, 0.5], ["S", "4i", 0.2451, 0, 0.7557], ["S", "8j", 0.2464, 0.1639, 0.2483]], "relaxed_in": "r²SCAN", "starting_structure": "a calculated one from the Alexandria database"}, "ground_state": {"method": "r²SCAN", "program": "dft", "energy_above_hull_meV_per_atom": 44, "magnetic_order": "none"}, "notes_on_the_results": {"notes": ["At Sc1, a coarser mesh of k-points changes the gradient by 6%.", "At Sc2, a coarser mesh of k-points changes the gradient by 10%.", "At Sc3, a coarser mesh of k-points changes the gradient by 6%.", "At Mg, S1 and S2, a coarser mesh of k-points may change the gradient by up to a quarter, or by 0.04 × 10²¹ V/m² where it is small."]}, "run_times": {"this_property": ["r²SCAN single point with electric field gradients, 2 runs (12 atoms): 12 s (8×8×8 k-mesh) and 20 s (10×10×10 k-mesh) on 16 vCPUs (AMD EPYC)."]}}